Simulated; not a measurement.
{"formula": "SrCaZn2", "space_group": "Pmc2_1", "property": "orbital make-up of the electronic states", "method": {"name": "r²SCAN, with Löwdin's projections of the states", "program": "our DFT code", "known_error": "In our tests on 61 crystals, our DFT code and VASP agreed within 0.05 eV on a centre and 1 point on a share nine times in ten, but another choice of orbitals often changes a share by 10 to 60% of itself, and typically moves a centre by 0.1 eV, or by 0.3 for an early metal's d and 0.7 for a metal's p."}, "notes": ["Our DFT code projects the states on free atoms' orbitals, made orthogonal by Löwdin's method, and our own script averages over energy, so counts and shares are approximate.", "A shell's centre is the mean energy of the middle 80% of its filled states, over all its element's atoms, and its marks are the means around their 10% and 90% points. Its count includes its share of the bonds, so a formally empty shell has one too.", "In our tests against measurement (in arXiv:1505.05245 and arXiv:2007.11150), r²SCAN put the d states of Zn and Cd 1.6 to 3.2 eV too high.", "Energies are from the Fermi level, and states are counted down to −17 eV. A shell may have gaps between its marks, so its centre is a mean and needn't be a level. Weight in a distant band can pull a mark far out, and the centre too.", "Densities of states are of both spins, and are converged to about 5%, except beside narrow peaks and in dips. Those at the Fermi level are averaged over about 0.1 eV, so beside a steep edge they take in its tail.", "The empty d shells of Sr and Ca are projected on for the shares, and not for the counts.", "The d shells of Sr and Ca are wide enough to take in part of the neighbours' states, so their weight at the Fermi level can be too high."], "caution": "Some of these results are doubtful; see the notes after them.", "structure": {"cell": {"a": 4.431, "b": 6.145, "c": 8.518}, "sites": [["Sr", "2a", 0, 0.137, 0], ["Ca", "2b", 0.5, 0.3647, 0.3582], ["Zn", "2a", 0, 0.3592, 0.6488], ["Zn", "2b", 0.5, 0.1681, 0.7001]], "relaxed_in": "r²SCAN", "starting_structure": "a calculated one from the Materials Project"}, "values": {"filled_shells": {"Zn 3d": {"electrons_per_atom": 10.0, "centre_eV": -7.35, "lower_mark_eV": -7.7, "upper_mark_eV": -7.0}}, "states_at_the_fermi_level_per_eV_per_atom": 0.71, "mean_states_per_eV_per_atom_in_ranges_from_the_fermi_level": {"−1.5 to 0 eV": 0.52, "−0.3 to 0 eV": 0.68, "0 to 0.3 eV": 0.88, "0 to 1.5 eV": 0.85}, "shares_at_the_fermi_level_percent": {"Sr 4d": 32, "Ca 3d": 21, "the rest": 46}, "states_at_the_fermi_level_per_eV_per_atom_of_its_element": {"Sr 4d": 0.91, "Ca 3d": 0.61, "Zn 3d": 0.006}}, "ground_state": {"method": "r²SCAN", "program": "our DFT code", "energy_above_hull_meV_per_atom": 20, "magnetic_order": "none"}, "notes_on_the_results": {"notes": ["Within 1.5 eV of the Fermi level the density of states, per eV and atom and averaged over about 0.1 eV, is highest (1.04) at +0.80 eV. Within 1.5 eV of the Fermi level it is lowest (0.40) at −1.35 eV.", "The rest of the states lies in shells that aren't named, such as most elements' outer s, or in no orbital, as between the atoms. At the Fermi level it is so large that the named shells are a poor description. Most metals' empty p shells aren't projected on, so their neighbours' counts and shares take in part of that weight.", "The remaining notes are on the crystal's structure and ground state.", "Learned potentials relaxed some other structures of this formula and put them higher, and DFT didn't calculate them, so one may still be lower."]}, "run_times": {"this_property": ["Our DFT code, r²SCAN single point with density of states, 2 runs (8 atoms, 192 k-points, 1,320-point k-mesh for the density of states): 35 to 49 s each on 16 vCPUs (AMD EPYC).", "Of these, the runs added for the analysis of the shells (methods run: r²SCAN) used 9.3 vCPU-minutes.", "Of these, the runs added for the analysis of the Fermi level (methods run: r²SCAN) used 13 vCPU-minutes.", "A calculation may also rest on runs that weren't added for it."]}}